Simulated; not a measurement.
{"formula": "Tl2GaTiBr6", "space_group": "P-1", "property": "refractive index and optical absorption", "method": {"name": "r²SCAN+U+rVV10 by independent particles, moved to HSE06's gap, without excitons, local fields, phonons or spin–orbit coupling", "program": "dft", "known_error": "We have no test on magnets, and in our tests on 54 other crystals with direct gaps over 1.2 eV, it missed the refractive index measured below the gap by 3% on average."}, "notes": ["In a magnet one shift for all transitions is crude, and those within an ion's own shell, which colour many such crystals, are missing. If p, d or f levels of Tl form a band edge, spin–orbit coupling mixes them, which can brighten a weak or forbidden transition, though not one that parity forbids, and can shrink the spread between polarisations.", "HSE06 can hold up moments and open a false gap in a compound that is really a metal, as many with one d electron or a mixed valence are.", "The onsets share the error of HSE06's gap. In our tests on 44 magnetic insulators of 3d metals, HSE06 missed the measured gap, mostly an edge of absorption, by 0.7 eV on average, and was usually too wide.", "The remaining notes are on the crystal's structure and ground state.", "In our tests on five chlorides and bromides, the gap in r²SCAN with a U was up to 1.5 eV too narrow.", "r²SCAN+U+rVV10 can choose the wrong magnetic order, or give one to a crystal that really has none.", "A U can give moments to a compound with one d electron that really has none, as it does the metal SrVO₃, and VO₂, whose ions really pair.", "With a U, an order of the d orbitals can distort a crystal far more than it really does."], "caution": "The crystal's structure or ground state is in some doubt; see the notes after the results.", "structure": {"cell": {"a": 7.322, "b": 7.331, "c": 7.558, "alpha": 63.48, "beta": 64.43, "gamma": 65.01}, "sites": [["Tl", "2i", 0.2629, 0.2316, 0.2604], ["Ga", "1a", 0, 0, 0], ["Ti", "1h", 0.5, 0.5, 0.5], ["Br", "2i", 0.1759, 0.3596, 0.6883], ["Br", "2i", 0.2971, 0.8023, 0.6685], ["Br", "2i", 0.3545, 0.7507, 0.1854]], "relaxed_in": "r²SCAN+U+rVV10 (U = 1.4 eV on Ti)", "starting_structure": "a calculated one from the Alexandria database"}, "values": {"refractive_index_at_long_wavelengths": 2.2, "electronic_permittivity": 4.85, "refractive_index_at_589_nm": 2.37, "refractive_index_at_589_nm_by_polarisation": {"at 21° from b": 2.31, "at 48° from c": 2.38, "nearly perpendicular to the bc plane": 2.41}, "birefringence_at_long_wavelengths": 0.067, "birefringence_at_589_nm": 0.098, "abbe_number": null, "onset_of_direct_absorption_at_1_per_μm_eV": 2.49, "onset_above_band_gap_eV": 0.08, "onset_of_direct_absorption_at_10_per_μm_eV": 2.78, "direct_absorption_at_589_nm_per_μm": 0, "efficiency_of_an_ideal_solar_cell_0.5_μm_thick_by_direct_absorption_percent": 12.0}, "ground_state": {"method": "r²SCAN+U+rVV10", "program": "dft", "energy_above_hull_meV_per_atom": 60, "magnetic_order": "antiferromagnetic"}, "notes_on_the_results": {"notes": ["Every transition is moved up by 0.72 eV, which makes the least direct gap 2.48 eV, as in HSE06. The band gap in HSE06 is 2.41 eV, and without phonons nothing is absorbed between the two.", "The transition across r²SCAN+U+rVV10's least direct gap is weak: its Kane energy 2|p|²/m is 0.29 eV, as a mean over polarisations. The first transition at that point whose mean Kane energy is 1 eV or more lies 0.66 eV higher.", "Some polarisation reaches 1 per μm at 2.48 eV, and at 2.59 eV all of them do, a spread of 0.12 eV. The first polarisation lies at 14° from a and the last at 37° from b, 88° apart.", "Up to 9 eV, the mean ε₂, smoothed by 0.1 eV, has peaks of 1.4 at 2.8 eV, 2.7 at 3.6 eV, 3.9 at 4.4 eV and 7.4 at 6.7 eV.", "The mean index rises by 0.2867 from 656 to 486 nm, for an Abbe number of 4.8, which doesn't count, since the crystal absorbs at or near those wavelengths.", "Sunlight (AM1.5G) offers 7.4 mA/cm² above the band gap of 2.41 eV, of which a film 500 nm thick on a mirror, with no reflection at its front, absorbs 6.2 by direct transitions. With only the radiative loss of a perfect absorber with that gap, a film's efficiency would be 12.0%.", "The remaining notes are on the crystal's structure and ground state.", "The crystal's relaxation began in space group R3 with 10 atoms in the primitive cell, and didn't keep that symmetry.", "The spins lie 7.3 Å or more apart and hardly couple, so they would be paramagnetic at all but the lowest temperatures."]}, "run_times": {"this_property": ["HSE06 single point with band energies (20 atoms, 18 k-points, bands at 7 k-points, spin-polarised): 50 s on 32 vCPUs (AMD EPYC).", "r²SCAN+U+rVV10 single point with independent-particle optics (20 atoms, 72 k-points, 212 bands, k·p interpolation between the k-points, spin-polarised): 2.2 min on 16 vCPUs (AMD EPYC).", "r²SCAN+U+rVV10 single point with independent-particle optics (20 atoms, 72 k-points, 1 k-point for the optics, 49 empty bands, spin-polarised): 3.5 min on 16 vCPUs (Intel Xeon).", "Together these used 2.0 vCPU-hours."]}}